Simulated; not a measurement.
{"material": "amorphous SiO₂/largely crystalline HfO₂ with an oxide layer of 50% Ce and 50% Yb, at 3.6×10¹⁴ cations/cm²", "family": "thinner and thicker dipole layers between amorphous silica and largely crystalline hafnia", "design": {"dopant": "Ce", "codopant": "Yb", "share": 50, "cations": 4}, "added_cations_1e14_per_cm2": {"Ce": 1.81, "Yb": 1.81}, "method": "Learned potentials made this structure. NEP89 quenched the two films, and PET-MAD relaxed them, and then, with every mass set to 25 u, melted the middle of the stack at 5000 K, held it at 3200 K for 4.5 ps, cooled it to 1400 K in 9 ps and then to 100 K, and relaxed it. r²SCAN in VASP at 420 eV (PAW, Γ point, dipole correction) then relaxed it for up to 12 steps, towards 0.12 eV/Å. Atoms tagged 0 stayed where the potentials put them, and those tagged 2 moved as one body. A threshold shift is the vacuum step of a blank, which is the same stack with a layer of HfO₂, less this stack's. The learned potential is poor for open 4f shells, so it melted Lu in place of Yb, and only the DFT relaxation tells the two apart. There Yb is trivalent, with its 4f electrons held in the core, so their levels are left out of the gap. Our DFT code has no PAW file of Eu, Gd or Yb with 4f in the core, so VASP calculated these cells. The undoped ones are our DFT code's. The blank's layer has as many cations as this one. What HSE06 adds to the blank is taken from a blank with eight. No cell was tested for whether bonds still join the silica to the hafnia.", "check_against_measurements": "At this dose the method failed its check. With La, Al and Y, mean shifts from the blank were 0.165 V off, where predicting no shift gives 0.166, though the three came out in the measured order. From the stack with no layer, which wasn't the check's zero, they were 0.05 V off. The measured values were interpolated or scaled from other doses, and the other elements and quantities are unchecked at this one. No measured shift was compared for Ce. No measured shift was compared for Yb.", "limits": "There is no silicon channel, gate metal or fixed charge, and the layer was put at the interface by hand. The potentials have no explicit long-range electrostatics. PET-MAD's energies favour large dipoles more than r²SCAN's do, so it probably exaggerates differences between layers. The slab's free faces can set its gap. The melt's height is fixed by an assumed volume for each oxide, which the added thickness mostly repeats.", "note": "This is one small glass. Its step scatters from glass to glass by 0.6 to 1.2 V, depending on the layer, so only the mean of many is a prediction. A state's shares are of its weight inside VASP's PAW spheres, and another division would give other shares.", "zero_of_the_shifts": "The blank only adds HfO₂ to HfO₂, which should shift nothing, yet its vacuum step lies 0.21 ± 0.05 V from that of the stack with no layer, for an unknown cause. So the zero of these shifts is unsure by about that much, and those from the blank were mostly more negative than the measured ones.", "threshold_shift_of_all_cells_V": {"mean": -0.228, "standard_error": 0.074, "cells": 122, "mean_from_the_stack_with_no_layer": -0.015}, "r2SCAN": {"vacuum_step_hafnia_less_silica_eV": -0.28, "slab_gap_eV": 0.797, "highest_filled_state_shares": {"O": 0.94, "Si": 0.0, "Hf": 0.06, "Ce": 0.0, "Yb": 0.0}, "lowest_empty_state_shares": {"O": 0.02, "Si": 0.0, "Hf": 0.0, "Ce": 0.98, "Yb": 0.0}, "threshold_shift_V": -1.094, "largest_force_left_eV_per_angstrom": 0.259, "dopants": {"Ce": {"effective_coordination_number": 5.33, "oxygen_bond_angstrom": 2.265, "share_of_its_oxygens_on_Si": 0.27, "share_of_its_oxygens_on_Hf": 0.64}, "Yb": {"effective_coordination_number": 4.75, "oxygen_bond_angstrom": 2.168, "share_of_its_oxygens_on_Si": 0.5, "share_of_its_oxygens_on_Hf": 0.5}}, "Si_O_Si_bridges": 42, "oxygens_on_one_Si": 12, "O_O_bonds": 0}, "structure_from_the_learned_potentials": {"cell_angstrom": [10.5, 10.5, 28.0], "elements": "O O O O Si O Si O O O O O Si O O Si Si Si O Si Si O O O Si O Si O O Si O O O Si O O O O O Si Si O O Si O O O O O Si Si O O O O O O Si Si O Si O O O Si Si O O Si O O Si O Hf Hf O O O O O O O O O O O O Hf O O Hf Hf O O O Hf Hf O O Hf O Hf Hf O Hf Hf Hf Hf O O Hf O Hf O O O O O O O O O O Hf O O O O Hf Hf Hf Hf O O O O Hf O Hf O O Hf O O O Ce O Yb Yb O O O Ce O O", "tags": "01001111001000010100011011110001001000001110110010001011111100011010110121211222221112211222122211121112112111222212111121112122211212222221211111111111111", "positions_angstrom": [[7.958, 3.794, 7.846], [6.293, 8.634, 10.206], [5.118, 6.359, 5.546], [9.864, 5.05, 6.295], [2.814, 9.767, 9.789], [0.976, 2.907, 10.131], [3.321, 4.166, 11.174], [6.736, 2.482, 12.018], [9.252, 0.925, 7.998], [0.346, 1.408, 5.865], [4.783, 4.431, 11.871], [6.62, 9.999, 7.86], [1.799, 3.466, 8.809], [5.679, 4.941, 7.635], [5.818, 0.955, 5.687], [1.505, 8.647, 15.293], [1.825, 1.175, 6.542], [5.972, 8.962, 11.757], [1.164, 7.209, 6.753], [4.845, 2.131, 6.238], [5.746, 4.946, 6.002], [6.691, 4.058, 9.876], [6.147, 4.093, 14.078], [1.703, 10.051, 6.548], [1.727, 1.863, 11.181], [4.375, 8.596, 11.935], [7.889, 5.02, 10.53], [7.374, 5.017, 12.105], [5.318, 7.782, 7.876], [0.31, 5.913, 7.327], [3.46, 8.271, 6.201], [2.934, 2.734, 11.852], [8.858, 8.914, 9.027], [5.643, 9.071, 8.809], [2.043, 9.008, 11.084], [2.117, 8.838, 8.626], [7.311, 4.863, 5.538], [4.976, 3.59, 5.486], [1.847, 2.175, 7.83], [2.095, 8.552, 7.028], [9.143, 7.417, 9.525], [8.208, 0.761, 13.358], [6.084, 0.052, 11.958], [9.296, 1.217, 6.368], [9.419, 4.614, 10.572], [3.233, 3.929, 9.526], [4.357, 10.012, 9.127], [9.771, 6.56, 8.352], [7.849, 6.577, 10.015], [6.4, 3.652, 8.319], [5.002, 7.804, 6.276], [8.697, 2.614, 5.792], [10.324, 7.575, 10.687], [8.28, 0.032, 5.819], [0.004, 10.296, 10.2], [8.136, 0.718, 10.506], [2.332, 5.328, 11.648], [9.108, 0.018, 9.376], [7.393, 1.008, 11.971], [9.606, 6.564, 13.387], [6.719, 10.214, 6.223], [3.318, 1.574, 5.964], [5.481, 2.404, 7.748], [0.85, 1.414, 12.465], [0.418, 9.073, 11.214], [8.514, 4.124, 6.35], [2.473, 0.787, 10.202], [6.064, 8.851, 5.598], [6.208, 3.926, 12.467], [6.968, 8.233, 12.812], [1.253, 4.799, 8.06], [3.738, 8.278, 13.395], [6.278, 2.305, 20.69], [9.551, 9.541, 17.516], [7.742, 2.303, 22.083], [0.055, 7.476, 18.687], [10.487, 4.1, 13.568], [1.024, 5.806, 20.694], [1.025, 9.31, 20.69], [1.027, 2.308, 20.7], [9.0, 9.318, 20.493], [3.789, 7.559, 22.449], [8.741, 2.834, 15.002], [4.499, 6.922, 13.864], [2.204, 10.037, 15.768], [6.595, 4.051, 22.512], [3.752, 9.32, 20.494], [4.173, 0.02, 16.105], [2.554, 3.534, 15.047], [3.787, 4.057, 22.46], [5.165, 7.554, 20.984], [7.747, 5.802, 22.082], [5.174, 3.848, 18.956], [1.35, 7.558, 22.502], [9.003, 2.306, 20.501], [5.159, 0.556, 20.982], [5.95, 7.894, 15.151], [5.312, 9.067, 16.802], [8.118, 7.98, 18.083], [10.409, 0.558, 20.985], [3.638, 1.525, 17.323], [7.824, 0.94, 15.456], [5.747, 2.317, 17.789], [6.6, 7.553, 22.508], [4.992, 5.642, 18.052], [9.625, 2.339, 18.116], [7.747, 9.307, 22.079], [1.064, 6.235, 17.525], [10.358, 8.692, 15.475], [10.253, 0.492, 18.758], [2.497, 5.806, 22.079], [6.274, 9.305, 20.694], [2.496, 2.307, 22.088], [9.035, 4.057, 22.456], [9.996, 4.215, 18.832], [1.343, 0.555, 22.511], [7.79, 10.373, 17.509], [2.688, 5.094, 17.837], [5.028, 6.421, 16.205], [7.633, 6.841, 15.018], [9.034, 0.555, 22.458], [5.812, 1.248, 15.877], [4.722, 3.848, 16.606], [8.674, 5.998, 18.386], [6.592, 0.556, 22.508], [6.989, 5.359, 17.806], [3.785, 0.558, 22.456], [1.346, 4.059, 22.514], [10.412, 7.558, 20.98], [2.677, 3.235, 16.974], [6.455, 9.194, 18.502], [10.411, 4.055, 20.988], [5.589, 0.536, 18.813], [9.002, 5.808, 20.496], [9.039, 7.559, 22.45], [3.754, 5.803, 20.496], [2.496, 9.31, 22.078], [3.752, 2.31, 20.502], [5.159, 4.052, 20.988], [1.956, 7.43, 16.283], [6.276, 5.801, 20.697], [8.832, 8.36, 13.848], [5.358, 7.492, 18.88], [9.71, 0.684, 16.165], [7.553, 9.386, 15.137], [8.584, 4.954, 14.608], [7.735, 2.464, 17.465], [0.269, 5.474, 11.899], [4.327, 4.879, 14.759], [10.179, 9.21, 12.629], [0.714, 2.754, 16.896], [9.84, 5.704, 16.674], [0.405, 2.264, 14.441], [2.16, 8.282, 13.801], [4.514, 9.376, 14.376]]}, "structure_after_r2SCAN": {"cell_angstrom": [10.5, 10.5, 28.0], "elements": "O O O O Si O Si O O O O O Si O O Si Si Si O Si Si O O O Si O Si O O Si O O O Si O O O O O Si Si O O Si O O O O O Si Si O O O O O O Si Si O Si O O O Si Si O O Si O O Si O Hf Hf O O O O O O O O O O O O Hf O O Hf Hf O O O Hf Hf O O Hf O Hf Hf O Hf Hf Hf Hf O O Hf O Hf O O O O O O O O O O Hf O O O O Hf Hf Hf Hf O O O O Hf O Hf O O Hf O O O Ce O Yb Yb O O O Ce O O", "tags": "01001111001000010100011011110001001000001110110010001011111100011010110121211222221112211222122211121112112111222212111121112122211212222221211111111111111", "positions_angstrom": [[7.958, 3.794, 7.846], [6.335, 8.634, 10.175], [5.118, 6.359, 5.546], [9.864, 5.05, 6.295], [2.824, 9.756, 9.786], [0.996, 2.919, 10.145], [3.349, 4.144, 11.129], [6.639, 2.398, 11.827], [9.252, 0.925, 7.998], [0.346, 1.408, 5.865], [4.8, 4.414, 11.856], [6.62, 9.999, 7.86], [1.799, 3.466, 8.809], [5.679, 4.941, 7.635], [5.818, 0.955, 5.687], [1.506, 8.292, 15.223], [1.825, 1.175, 6.542], [5.979, 8.874, 11.73], [1.164, 7.209, 6.753], [4.845, 2.131, 6.238], [5.746, 4.946, 6.002], [6.668, 4.081, 9.861], [6.214, 3.978, 13.958], [1.703, 10.051, 6.548], [1.772, 1.828, 11.139], [4.354, 8.592, 11.8], [7.91, 5.014, 10.462], [7.438, 4.927, 12.043], [5.318, 7.782, 7.876], [0.31, 5.913, 7.327], [3.46, 8.271, 6.201], [2.985, 2.701, 11.797], [8.858, 8.914, 9.027], [5.643, 9.071, 8.809], [2.035, 9.029, 11.09], [2.117, 8.838, 8.626], [7.311, 4.863, 5.538], [4.976, 3.59, 5.486], [1.847, 2.175, 7.83], [2.095, 8.552, 7.028], [9.153, 7.419, 9.522], [8.283, 0.988, 13.308], [6.216, -0.071, 12.052], [9.296, 1.217, 6.368], [9.431, 4.595, 10.419], [3.253, 3.922, 9.487], [4.357, 10.012, 9.127], [9.771, 6.56, 8.352], [7.852, 6.585, 10.012], [6.4, 3.652, 8.319], [5.002, 7.804, 6.276], [8.697, 2.614, 5.792], [10.357, 7.557, 10.653], [8.28, 0.032, 5.819], [0.025, 10.281, 10.158], [8.148, 0.701, 10.473], [2.368, 5.298, 11.637], [9.121, 0.011, 9.36], [7.426, 0.993, 11.934], [9.634, 6.422, 13.261], [6.719, 10.214, 6.223], [3.318, 1.574, 5.964], [5.481, 2.404, 7.748], [0.927, 1.277, 12.384], [0.407, 9.067, 11.195], [8.514, 4.124, 6.35], [2.492, 0.791, 10.122], [6.064, 8.851, 5.598], [6.247, 3.847, 12.347], [6.87, 7.986, 12.756], [1.253, 4.799, 8.06], [3.651, 8.198, 13.226], [6.294, 2.041, 20.341], [9.623, 9.238, 17.396], [7.758, 2.038, 21.734], [0.096, 7.284, 18.378], [10.36, 3.917, 13.356], [1.041, 5.541, 20.344], [1.041, 9.046, 20.341], [1.044, 2.044, 20.351], [9.016, 9.054, 20.143], [3.805, 7.295, 22.1], [8.881, 2.788, 15.17], [4.384, 6.808, 13.622], [2.274, 9.535, 15.929], [6.611, 3.787, 22.163], [3.768, 9.055, 20.144], [4.204, -0.289, 16.07], [2.477, 3.38, 14.789], [3.803, 3.793, 22.11], [5.181, 7.289, 20.634], [7.763, 5.538, 21.732], [5.157, 3.624, 18.622], [1.366, 7.294, 22.153], [9.019, 2.042, 20.152], [5.175, 0.291, 20.633], [5.94, 7.69, 14.845], [5.438, 8.748, 16.525], [8.149, 7.675, 17.86], [10.425, 0.294, 20.636], [3.624, 1.326, 17.081], [7.826, 0.773, 15.371], [5.703, 2.055, 17.543], [6.616, 7.289, 22.159], [4.985, 5.39, 17.7], [9.66, 2.049, 17.776], [7.763, 9.043, 21.73], [1.004, 5.832, 17.392], [10.355, 8.48, 15.388], [10.309, 0.268, 18.5], [2.513, 5.541, 21.73], [6.29, 9.04, 20.344], [2.512, 2.042, 21.738], [9.051, 3.793, 22.107], [10.068, 3.996, 18.475], [1.359, 0.291, 22.162], [7.864, 10.051, 17.298], [2.747, 4.86, 17.576], [5.07, 6.168, 15.863], [7.684, 6.748, 14.922], [9.05, 0.291, 22.108], [5.806, 0.978, 15.701], [4.71, 3.612, 16.267], [8.61, 5.714, 18.086], [6.608, 0.291, 22.159], [6.995, 5.036, 17.421], [3.801, 0.294, 22.106], [1.362, 3.795, 22.165], [10.428, 7.294, 20.631], [2.743, 3.036, 16.701], [6.509, 8.893, 18.223], [10.427, 3.791, 20.639], [5.517, 0.204, 18.431], [9.018, 5.544, 20.147], [9.055, 7.295, 22.1], [3.77, 5.539, 20.147], [2.512, 9.046, 21.728], [3.768, 2.046, 20.152], [5.175, 3.788, 20.638], [1.836, 6.89, 15.977], [6.292, 5.537, 20.348], [8.878, 8.184, 13.808], [5.4, 7.198, 18.556], [9.737, 0.521, 16.042], [7.565, 9.318, 14.847], [8.545, 4.808, 14.5], [7.696, 2.092, 17.289], [0.28, 5.338, 11.803], [4.262, 4.713, 14.447], [10.081, 9.186, 12.568], [0.811, 2.525, 16.661], [9.786, 5.479, 16.405], [0.367, 2.141, 14.33], [2.074, 8.172, 13.66], [4.433, 9.252, 14.246]]}, "run_times": ["melt and quench of 2 cells with the learned potential PET-MAD, 64 runs (155 atoms): 1,972 to 4,486 s each on 4 vCPUs (AMD EPYC, Intel Xeon).", "r²SCAN relaxation in VASP, 128 runs (155 atoms): 1,279 to 12,850 s each on 16 vCPUs (AMD EPYC, Intel Xeon).", "HSE06 single point in VASP, 4 runs (155 atoms): 1,274 to 2,523 s each on 16 vCPUs (AMD EPYC, Intel Xeon)."]}